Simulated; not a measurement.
{"formula": "Cs2TlTiCl6", "space_group": "P-1", "property": "band gap", "method": {"name": "HSE06, without phonons or spin–orbit coupling, but for the values that name the coupling", "program": "dft", "known_error": "In our tests on 44 magnetic insulators of 3d metals, HSE06 missed the measured gap, mostly an edge of absorption, by 0.7 eV on average, and was usually too wide."}, "notes": ["The least direct gap is taken within one spin.", "Excitations within a partly filled d shell can absorb light far below this gap.", "That is with the moments along c, and is only an estimate, since a magnet's band edges may be other states in the two methods.", "Coordinates of k are in the reciprocal axes of the conventional cell.", "The remaining notes are on the crystal's structure and ground state.", "r²SCAN+U+rVV10 can choose the wrong magnetic order, or give one to a crystal that really has none.", "A U can give moments to a compound with one d electron that really has none, as it does the metal SrVO₃, and VO₂, whose ions really pair.", "With a U, an order of the d orbitals can distort a crystal far more than it really does."], "caution": "The crystal's structure or ground state is in some doubt; see the notes after the results.", "structure": {"cell": {"a": 7.442, "b": 7.52, "c": 7.632, "alpha": 62.62, "beta": 62.09, "gamma": 61.87}, "sites": [["Cs", "2i", 0.2478, 0.2546, 0.2482], ["Tl", "1a", 0, 0, 0], ["Ti", "1h", 0.5, 0.5, 0.5], ["Cl", "2i", 0.2356, 0.7292, 0.3187], ["Cl", "2i", 0.2785, 0.6708, 0.7748], ["Cl", "2i", 0.3177, 0.2376, 0.6957]], "relaxed_in": "r²SCAN+U+rVV10 (U = 1.4 eV on Ti)", "starting_structure": "a calculated one from the Alexandria database"}, "values": {"band_gap_eV": 2.67, "gap_type": "indirect", "valence_top_at": "zone-boundary point k = (0, 0.5, 0.5)", "conduction_bottom_at": "zone-boundary point k = (0, 0, 0.5)", "least_direct_gap_eV": 2.73, "least_direct_gap_at": "zone-boundary point k = (0, 0.5, 0.5)", "band_gap_with_spin_orbit_eV": 2.65, "sizes_of_the_largest_moments_within_atomic_spheres_μB": {"Ti": 0.83}}, "ground_state": {"method": "r²SCAN+U+rVV10", "program": "dft", "energy_above_hull_meV_per_atom": 13, "band_gap_eV": 1.69, "band_gap_with_spin_orbit_eV": 1.67, "magnetic_order": "ferromagnetic", "kind_of_order_is_decided_in_this_method": false}, "notes_on_the_results": {"notes": ["Both edges belong to the majority spin.", "The gap with spin–orbit coupling is HSE06's, less the 0.02 eV that the coupling takes from the gap in r²SCAN+U+rVV10 on this structure.", "The remaining notes are on the crystal's structure and ground state.", "The crystal's relaxation began in space group Fm-3m with 10 atoms in the primitive cell, and didn't keep that symmetry.", "The magnetic order is undecided, since the lowest states are too close to rank with confidence. The spins lie 7.4 Å or more apart and hardly couple, so they would be paramagnetic at all but the lowest temperatures.", "The gap depends on the order: in r²SCAN+U+rVV10 and on the same k-points, another state, with opposed spins and no net moment, has a gap that is 0.09 eV wider."]}, "run_times": {"this_property": ["HSE06 single point with band energies (10 atoms, 3×3×3 k-mesh, bands at 7 k-points, spin-polarised): 36 s on 16 vCPUs (Intel Xeon)."]}}